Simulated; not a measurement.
{"formula": "C14H15ClN4O", "space_group": "P-1", "property": "effective masses", "method": {"name": "r²SCAN+rVV10 without spin–orbit coupling or phonons, as the bare bands' conductivity masses, averaged over each edge's carriers at 300 K", "program": "The DFT code and BoltzTraP2 26.3.1"}, "notes": ["A carrier's mass is the harmonic mean over directions.", "The distance to the next band is the least at one k-point, among the states within 0.1 eV of the edge.", "A density-of-states mass gives the effective density of states at 300 K, and can lie under the conductivity mass where a band isn't parabolic.", "Coordinates of k are in the reciprocal axes of the conventional cell.", "The remaining notes are on the crystal's structure and ground state.", "In a crystal of molecules, the gap in r²SCAN+rVV10 was typically 35 to 45% narrower than by G₀W₀ in our tests."], "structure": {"cell": {"a": 7.901, "b": 7.913, "c": 11.172, "alpha": 91.69, "beta": 107, "gamma": 91.54}, "sites": [["C", "2i", 0.0338, 0.231, 0.3392], ["C", "2i", 0.0408, 0.6087, 0.6434], ["C", "2i", 0.0516, 0.9342, 0.6652], ["C", "2i", 0.1767, 0.8842, 0.0814], ["C", "2i", 0.1737, 0.7159, 0.1138], ["C", "2i", 0.217, 0.2229, 0.3567], ["C", "2i", 0.2192, 0.9487, 0.4074], ["C", "2i", 0.23, 0.9284, 0.9781], ["C", "2i", 0.2255, 0.592, 0.0423], ["C", "2i", 0.2829, 0.8049, 0.9062], ["C", "2i", 0.2804, 0.6368, 0.9397], ["C", "2i", 0.3085, 0.1206, 0.6844], ["C", "2i", 0.3377, 0.2537, 0.7893], ["C", "2i", 0.3464, 0.8508, 0.7959], ["H", "2i", 0.0387, 0.5036, 0.3465], ["H", "2i", 0.1356, 0.9817, 0.1361], ["H", "2i", 0.1317, 0.6824, 0.1944], ["H", "2i", 0.2112, 0.286, 0.8034], ["H", "2i", 0.2285, 0.0597, 0.9526], ["H", "2i", 0.2217, 0.1688, 0.5989], ["H", "2i", 0.2228, 0.4604, 0.0662], ["H", "2i", 0.2567, 0.7297, 0.4979], ["H", "2i", 0.3221, 0.5407, 0.8846], ["H", "2i", 0.3693, 0.7364, 0.7468], ["H", "2i", 0.3974, 0.3672, 0.7629], ["H", "2i", 0.4269, 0.2123, 0.877], ["H", "2i", 0.4345, 0.089, 0.6689], ["H", "2i", 0.4475, 0.8476, 0.5055], ["H", "2i", 0.4729, 0.922, 0.8295], ["O", "2i", 0.1762, 0.589, 0.6122], ["N", "2i", 0.0439, 0.93, 0.3742], ["N", "2i", 0.2282, 0.9611, 0.709], ["N", "2i", 0.3109, 0.0889, 0.3873], ["N", "2i", 0.317, 0.8205, 0.4604], ["Cl", "2i", 0.3409, 0.4047, 0.3461]], "relaxed_in": "r²SCAN+rVV10", "starting_structure": "a measured one from the Crystallography Open Database"}, "values": {"electron_mass_mₑ": 12, "electron_masses_by_direction_mₑ": {"at 8° from [011]": 6.2, "at 18° from the normal to the bc plane": 18, "at 15° from [1−11]": 36}, "electron_density_of_states_mass_mₑ": 10, "effective_density_of_conduction_states_at_300_K_per_cm3": 7.9e+20, "conduction_bottom_at": "zone-boundary point k = (0.5, 0, 0)", "distance_to_the_next_conduction_band_eV": 0.12, "hole_mass_mₑ": 12, "hole_masses_by_direction_mₑ": {"at 14° from [01−1]": 9.9, "at 15° from [011]": 12, "at 17° from the normal to the bc plane": 15}, "hole_density_of_states_mass_mₑ": 12, "effective_density_of_valence_states_at_300_K_per_cm3": 9.9e+20, "valence_top_at": "near k = (−0.54, 0.4, 0.28)", "distance_to_the_next_valence_band_eV": 0.01}, "ground_state": {"method": "r²SCAN+rVV10", "program": "dft", "energy_above_hull_meV_per_atom": 226, "magnetic_order": "none"}, "notes_on_the_results": {"on_the_method": {"known_error": "We have no test on crystals of molecules or on bands as narrow as its electrons' and holes', whose masses depend strongly on the functional, and whose real carriers often hop as small polarons."}}, "run_times": {"this_property": ["r²SCAN+rVV10 single point with band energies, 6 runs (70 atoms, 18 k-points): from 17 s (bands at 1 k-point) to 2.1 min (bands at 320 k-points) on 16 vCPUs (Intel Xeon), summing to 5.6 min.", "BoltzTraP2, band interpolation and Boltzmann transport (70 atoms, 8 bands, 322 irreducible k-points): 4 s on 4 vCPUs (AMD EPYC).", "Together these used 89 vCPU-minutes."]}}